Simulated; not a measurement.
{"formula": "RbSm3F10", "space_group": "Fm-3m", "property": "Bader charges", "method": {"name": "r²SCAN, with Bader's analysis of the density", "program": "our DFT code", "known_error": "In our tests on ten compounds of lanthanides with 4f in the core, our DFT code's charge on the lanthanide was 0.03 to 0.08 e higher than VASP's, and no other element's differed by more."}, "notes": ["A Bader charge is not an oxidation state: in a salt it's usually smaller, and in an alloy it also counts how the atoms share the space.", "Our own script averages the atoms' charges, and gives any maximum of the density on a bond between two like atoms of a non-metal or metalloid to those atoms.", "The remaining notes are on the crystal's structure and ground state.", "Sm is calculated as trivalent, with its 4f electrons held in the core, so their moment and levels are left out. Its PAW file is pslibrary's, regenerated with an added f projector that was set by agreement with VASP.", "Sm's empty 4f level may really lie below the conduction band, and narrow the gap.", "The gap in r²SCAN is usually too narrow, unless a real 4f level lies inside it."], "values": {"mean_charges_e": {"Rb": 0.92, "Sm": 2.4, "F": -0.81}, "mean_basin_volumes_Å3": {"Rb": 24.5, "Sm": 14.4, "F": 14.0}}, "structure": {"cell": {"a": 11.871}, "sites": [["Rb", "8c", 0.25, 0.25, 0.25], ["Sm", "24e", 0.2604, 0, 0], ["F", "32f", 0.3892, 0.3892, 0.3892], ["F", "48h", 0, 0.1659, 0.1659]], "relaxed_in": "r²SCAN", "starting_structure": "a measured one from the Crystallography Open Database"}, "ground_state": {"method": "r²SCAN", "program": "our DFT code", "energy_above_hull_meV_per_atom": 0, "magnetic_order_without_4f_moments": "none"}, "run_times": {"this_property": ["Our DFT code, r²SCAN single point with Bader charges (28 atoms, 5×5×5 k-mesh): 28 s on 4 vCPUs (AMD EPYC)."]}}